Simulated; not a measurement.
{"formula": "Na2AuSb", "space_group": "Cmcm", "property": "infrared spectrum", "method": {"name": "r²SCAN+rVV10, from the harmonic vibrations at Γ and the Born charges, with the response to a field in r²SCAN", "program": "dft", "known_error": "In our tests of r²SCAN on 200 measured infrared and Raman lines of 41 crystals, half of the frequencies were within 1.6% and nine in ten within 7%, soft ones worst, but no intensity was compared with a measurement."}, "notes": ["By symmetry, the optical modes are 3Ag + 3B1g + B2g + 2B3g, seen in Raman spectra alone; 3B1u + 4B2u + 3B3u, seen in infrared spectra alone; and 2Au, seen in neither.", "Only a few kinds of bond are examined in naming a mode's motion, so it may also stretch others.", "The lines are at their harmonic, transverse frequencies. Stability away from Γ wasn't calculated. Intensities are areas, averaged over directions and for a mole of the formula as it's written. A relative one has the largest as 100, and is null where symmetry forbids the line. Brackets give the direction of the field that is absorbed. Only the main shares of the kinetic energy are given.", "The values leave out spin–orbit coupling.", "The remaining notes are on the crystal's structure and ground state.", "Without spin–orbit coupling, a narrow gap in r²SCAN+rVV10 of a compound of Sb, Te, Hg or Tl can be too wide as well as too narrow.", "With spin–orbit coupling a gap in r²SCAN+rVV10 is usually too narrow, so it needn't be nearer the real one than the gap without."], "caution": "Some of these results are doubtful; see the notes after them.", "values": {"infrared_active_lines": 10, "strongest_line_cm-1": 146, "its_intensity_km_per_mol": 159, "total_intensity_km_per_mol": 595, "highest_polar_longitudinal_frequency_cm-1": 211, "lines": [{"frequency_cm-1": 42, "symmetry": "Au", "relative_intensity": null, "raman_active": false, "kinetic_energy": "Au 98%"}, {"frequency_cm-1": 49, "symmetry": "B1u (∥ c)", "relative_intensity": 1, "raman_active": false, "kinetic_energy": "Au 78%, Sb 19%"}, {"frequency_cm-1": 58, "symmetry": "B3u (∥ a)", "relative_intensity": 4, "raman_active": false, "kinetic_energy": "Au 46%, Sb 39%, Na 15%"}, {"frequency_cm-1": 72, "symmetry": "B1g", "relative_intensity": null, "raman_active": true, "kinetic_energy": "Sb 85%, Na 15%"}, {"frequency_cm-1": 82, "symmetry": "B2u (∥ b)", "relative_intensity": 3, "raman_active": false, "kinetic_energy": "Au 80%, Sb 15%"}, {"frequency_cm-1": 92, "symmetry": "B1g", "relative_intensity": null, "raman_active": true, "kinetic_energy": "Na 97%"}, {"frequency_cm-1": 94, "symmetry": "B1u (∥ c)", "relative_intensity": 40, "raman_active": false, "kinetic_energy": "Na 78%, Au 21%"}, {"frequency_cm-1": 98, "symmetry": "B2u (∥ b)", "relative_intensity": 87, "raman_active": false, "kinetic_energy": "Na 86%"}, {"frequency_cm-1": 103, "symmetry": "Ag", "relative_intensity": null, "raman_active": true, "kinetic_energy": "Na 96%"}, {"frequency_cm-1": 105, "symmetry": "B3g", "relative_intensity": null, "raman_active": true, "kinetic_energy": "Sb 90%"}, {"frequency_cm-1": 105, "symmetry": "Au", "relative_intensity": null, "raman_active": false, "kinetic_energy": "Na 98%"}, {"frequency_cm-1": 114, "symmetry": "B3u (∥ a)", "relative_intensity": 25, "raman_active": false, "kinetic_energy": "Na 94%"}, {"frequency_cm-1": 137, "symmetry": "B2g", "relative_intensity": null, "raman_active": true, "kinetic_energy": "Na 100%"}, {"frequency_cm-1": 146, "symmetry": "B1u (∥ c)", "relative_intensity": 100, "raman_active": false, "kinetic_energy": "Au 48%, Sb 46%", "motion": "stretches Au–Sb"}, {"frequency_cm-1": 148, "symmetry": "Ag", "relative_intensity": null, "raman_active": true, "kinetic_energy": "Sb 77%, Na 23%", "motion": "stretches Au–Sb"}, {"frequency_cm-1": 164, "symmetry": "B3g", "relative_intensity": null, "raman_active": true, "kinetic_energy": "Na 90%"}, {"frequency_cm-1": 168, "symmetry": "B2u (∥ b)", "relative_intensity": 11, "raman_active": false, "kinetic_energy": "Na 50%, Au 37%", "motion": "stretches Au–Sb"}, {"frequency_cm-1": 177, "symmetry": "B1g", "relative_intensity": null, "raman_active": true, "kinetic_energy": "Na 88%"}, {"frequency_cm-1": 180, "symmetry": "B3u (∥ a)", "relative_intensity": 66, "raman_active": false, "kinetic_energy": "Na 78%, Sb 22%"}, {"frequency_cm-1": 204, "symmetry": "B2u (∥ b)", "relative_intensity": 36, "raman_active": false, "kinetic_energy": "Na 47%, Sb 31%, Au 22%", "motion": "stretches Au–Sb"}, {"frequency_cm-1": 205, "symmetry": "Ag", "relative_intensity": null, "raman_active": true, "kinetic_energy": "Na 81%, Sb 19%"}]}, "structure": {"cell": {"a": 9.181, "b": 7.519, "c": 5.82}, "sites": [["Na", "8g", 0.1784, 0.3365, 0.25], ["Au", "4a", 0, 0, 0], ["Sb", "4c", 0, 0.7019, 0.25]], "relaxed_in": "r²SCAN+rVV10", "starting_structure": "a measured one from the Crystallography Open Database"}, "ground_state": {"method": "r²SCAN+rVV10", "program": "dft", "energy_above_hull_meV_per_atom": 0, "magnetic_order": "none"}, "notes_on_the_results": {"notes": ["The second strongest line, at 98 cm⁻¹, is 87% as strong as the strongest, so a small error could make them change places.", "The Born charges, as means over directions and each element's atoms, are 1.17 for Na, 0.42 for Au and −2.76 for Sb. A line's dipole needn't follow from the mean Born charges, since their principal values run from −0.74 to 2.42 for Au and from −3.43 to −1.69 for Sb."]}, "run_times": {"this_property": ["r²SCAN+rVV10 finite-difference Γ-point phonons with their ground state (8 atoms, 192 k-points): 68 s on 16 vCPUs (Intel Xeon).", "r²SCAN DFPT permittivity and Born charges with their ground state (8 atoms, 192 k-points, 1,200-point k-mesh for the density and further k-points of its own for the field's response): 89 s on 16 vCPUs (AMD EPYC).", "Together these used 42 vCPU-minutes."]}}